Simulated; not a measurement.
{"formula": "Cs3Mg2Br5Cl2", "space_group": "I4/mmm", "property": "effective masses", "method": {"name": "r²SCAN+rVV10 without spin–orbit coupling or phonons, as the bare bands' conductivity masses, averaged over each edge's carriers at 300 K", "program": "The DFT code and BoltzTraP2 26.3.1", "known_error": "We have no test on bands as narrow as its holes', whose masses depend strongly on the functional, and whose real carriers often hop as small polarons, while in our tests the electrons' masses of 12 semiconductors were 8% off HSE06's."}, "notes": ["A carrier's mass is the harmonic mean over directions.", "The distance to the next band is the least at one k-point, among the states within 0.1 eV of the edge.", "Values are capped at 50 mₑ. A heavier mass is only rough, and the interpolation's noise can make it far too light.", "Coordinates of k are in the reciprocal axes of the conventional cell.", "The remaining notes are on the crystal's structure and ground state.", "The gap of a halide in r²SCAN+rVV10 is typically 25 to 35% too narrow, by our tests."], "values": {"electron_mass_mₑ": 0.47, "electron_masses_by_direction_mₑ": {"in the ab plane": 0.35, "along c": 1.4}, "electron_density_of_states_mass_mₑ": 0.51, "effective_density_of_conduction_states_at_300_K_per_cm3": 9.1e+18, "conduction_bottom_at": "Γ", "distance_to_the_next_conduction_band_eV": 0.79, "hole_mass_mₑ": 4.4, "hole_masses_by_direction_mₑ": {"in the ab plane": 3.0, "along c": "over 50"}, "hole_density_of_states_mass_mₑ": 10, "effective_density_of_valence_states_at_300_K_per_cm3": 7.9e+20, "valence_top_at": "zone-boundary point k = (0.5, 0.5, 0.5)", "distance_to_the_next_valence_band_eV": 0.0}, "structure": {"cell": {"a": 5.335, "c": 27.449}, "sites": [["Cs", "2a", 0, 0, 0], ["Cs", "4e", 0, 0, 0.1858], ["Mg", "4e", 0, 0, 0.4001], ["Br", "2b", 0, 0, 0.5], ["Br", "8g", 0, 0.5, 0.0959], ["Cl", "4e", 0, 0, 0.3109]], "relaxed_in": "r²SCAN+rVV10", "starting_structure": "a calculated one from the Alexandria database"}, "ground_state": {"method": "r²SCAN+rVV10", "program": "dft", "energy_above_hull_meV_per_atom": 39, "magnetic_order": "none"}, "notes_on_the_results": {"notes": ["Holes, whose edge lies at the zone-boundary point k = (0.5, 0.5, 0.5): 2.97 mₑ in the ab plane and over 89 along c, with a harmonic mean of 4.39. Their density-of-states mass, with all bands and valleys, is 9.98 mₑ. At the edge's own wavevector, the next band lies 0.01 eV lower. Among the states within 0.1 eV of the edge, that vertical distance falls to zero."]}, "run_times": {"this_property": ["r²SCAN+rVV10 single point with band energies, 2 runs (12 atoms, 25 k-points): 8 s (bands at 1 k-point) and 13 s (bands at 21 k-points) on 4 vCPUs (Intel Xeon).", "r²SCAN+rVV10 single point with band energies, 5 runs (12 atoms, 25 k-points): from 8 s (bands at 168 k-points) to 29 s (bands at 320 k-points) on 16 vCPUs, summing to 90 s.", "BoltzTraP2, band interpolation and Boltzmann transport (12 atoms, 6 bands, 334 irreducible k-points): 6 s on 4 vCPUs (AMD EPYC).", "Together these used 26 vCPU-minutes."]}}